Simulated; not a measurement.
{"formula": "Zr8Co3Zn", "space_group": "C222", "property": "Bader charges", "method": {"name": "r²SCAN, with Bader's analysis of the density", "program": "our DFT code", "known_error": "In our tests on over 100 crystals, our DFT code's and VASP's mean charges of an element differed by 0.01 e in the median, and by about 0.3 e at most, in perchlorates, where our DFT code's match a calculation with all the electrons."}, "notes": ["Sites are numbered by element in the order of the structure's list, and are given only where an element's atoms differ by 0.05 e or more.", "A Bader charge is not an oxidation state: in a salt it's usually smaller, and in an alloy it also counts how the atoms share the space.", "Our own script averages the atoms' charges, and gives any maximum of the density on a bond between two like atoms of a non-metal or metalloid to those atoms.", "Electrons between the atoms, as in an electride, count as an atom's unless the density has a maximum there.", "The remaining notes are on the crystal's structure and ground state.", "r²SCAN puts the magnetic metals Cr, Fe and Co too low in energy beside many of their compounds, so one that has been made can seem unstable, most of all where that element is among its competing phases.", "r²SCAN can give a metal moments that are too large, or that the real one lacks, and can choose the wrong order."], "values": {"mean_charges_e": {"Zr": 0.79, "Co": -1.64, "Zn": -1.39}, "charges_of_unlike_sites_e": {"Zr1": 0.69, "Zr2": 0.8, "Zr3": 0.84, "Co1": -1.68, "Co2": -1.7, "Co3": -1.55}, "mean_basin_volumes_Å3": {"Zr": 18.5, "Co": 19.4, "Zn": 19.8}}, "structure": {"cell": {"a": 5.412, "b": 9.286, "c": 8.991}, "sites": [["Zr", "4k", 0.25, 0.25, 0.5848], ["Zr", "4k", 0.25, 0.25, 0.9191], ["Zr", "8l", 0.2473, 0.4158, 0.2375], ["Co", "2a", 0, 0, 0], ["Co", "2b", 0, 0.5, 0], ["Co", "2c", 0.5, 0, 0.5], ["Zn", "2d", 0, 0, 0.5]], "relaxed_in": "r²SCAN", "starting_structure": "a calculated one, made by putting other elements into a structure from the Materials Project or the Crystallography Open Database and relaxing it with the learned potential PET-OMat"}, "ground_state": {"method": "r²SCAN", "program": "our DFT code", "energy_above_hull_meV_per_atom": 66, "magnetic_order": "ferromagnetic"}, "run_times": {"this_property": ["Our DFT code, r²SCAN single point with Bader charges (12 atoms, 384 k-points, spin-polarised): 3.1 min on 16 vCPUs (AMD EPYC)."]}}